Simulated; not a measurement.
{"formula": "CuCr4GeS8", "space_group": "F-43m", "property": "band gap", "method": {"name": "HSE06, without phonons or spin–orbit coupling", "program": "dft", "known_error": "In our tests HSE06 left no gap in two magnets that are measured to have one of about 1 eV or more."}, "notes": ["The calculation keeps the crystal's symmetry, so it could miss a gap that needs orbitals or charges to order, or atoms to pair.", "The remaining notes are on the crystal's structure and ground state.", "Without a U, r²SCAN can turn an insulating sulfide or selenide with moments into a metal, as r²SCAN did GaV₄S₈ in our tests, though most such metals had no gap in HSE06 either.", "r²SCAN can give a metal moments that are too large, or that the real one lacks, and can choose the wrong order."], "structure": {"cell": {"a": 9.994}, "sites": [["Cu", "4a", 0, 0, 0], ["Cr", "16e", 0.6287, 0.6287, 0.6287], ["Ge", "4c", 0.25, 0.25, 0.25], ["S", "16e", 0.387, 0.387, 0.387], ["S", "16e", 0.8669, 0.8669, 0.8669]], "relaxed_in": "r²SCAN", "starting_structure": "a guess, made by putting other elements into another crystal's structure, and relaxing or resizing it with learned potentials"}, "values": {"band_gap_eV": 0.0}, "ground_state": {"method": "r²SCAN", "program": "dft", "energy_above_hull_meV_per_atom": 4, "band_gap_eV": 0.0, "magnetic_order": "ferromagnetic"}, "notes_on_the_results": {"notes": ["It isn't counted as a half-metal in HSE06: the minority spin has a gap of 0.65 eV, but the Fermi level lies at or beyond its lower edge."]}, "run_times": {"this_property": ["HSE06 single point, 2 runs (14 atoms, 4×4×4 k-mesh, spin-polarised): 58 to 61 s each on 16 vCPUs (AMD EPYC).", "PBEsol+U single point, 6 runs (14 atoms, 2×2×2 k-mesh, spin-polarised): 7 to 10 s each on 4 vCPUs (AMD EPYC), summing to 53 s.", "PBEsol+U search for the lowest filling of the orbitals (14 atoms, 2×2×2 k-mesh, spin-polarised, light settings): 5 s on 4 vCPUs (AMD EPYC).", "Together these used 36 vCPU-minutes."]}}